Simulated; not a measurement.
{"formula": "Cs4MnAs2S8", "space_group": "P-1", "property": "magnetocrystalline anisotropy and orbital moments", "method": {"name": "r²SCAN with spin–orbit coupling, in the projected form, by second variation", "program": "dft", "known_error": "On insulators with first-row d³ or high-spin d⁵ ions in our tests, it missed the measured anisotropy by up to 0.35 meV per magnetic atom. On eight of those in the DFT code, second variation missed by up to 0.13 meV, which was half of that crystal's measured value, and gave the wrong sign for one with a tiny anisotropy. r²SCAN has no unique form for spins that can tilt. On 60 random magnets with small cells, in the DFT code but with older PAW data and coarser k-meshes, the spin–orbit part in its multicollinear form, which we trust less, differed from the projected form's by a median of 21%, and had the other sign for 6. In the projected form, second variation came within 10% of self-consistent runs for 56 of the 58 of those that had both."}, "notes": ["The anisotropy is for 0 K, and includes the dipolar energy. We haven't tested the orbital moments against measurements.", "The remaining notes are on the crystal's structure and ground state.", "Without a U, the gap in r²SCAN+rVV10 of a compound with moments on an open d shell can be several times too narrow.", "r²SCAN+rVV10 can choose the wrong magnetic order, or give one to a crystal that really has none."], "structure": {"cell": {"a": 9.325, "b": 9.421, "c": 11.258, "alpha": 105.17, "beta": 103.27, "gamma": 92.14}, "sites": [["Cs", "2i", 0.0751, 0.4784, 0.2505], ["Cs", "2i", 0.2432, 0.0258, 0.0488], ["Cs", "2i", 0.3826, 0.3158, 0.8775], ["Cs", "2i", 0.401, 0.2596, 0.4886], ["Mn", "2i", 0.1493, 0.8637, 0.5718], ["As", "2i", 0.0461, 0.8886, 0.2741], ["As", "2i", 0.3607, 0.6929, 0.756], ["S", "2i", 0.0074, 0.2561, 0.9143], ["S", "2i", 0.0198, 0.1163, 0.273], ["S", "2i", 0.0961, 0.1649, 0.6098], ["S", "2i", 0.1963, 0.5947, 0.577], ["S", "2i", 0.2655, 0.8683, 0.3837], ["S", "2i", 0.2775, 0.6729, 0.9135], ["S", "2i", 0.3931, 0.9236, 0.7494], ["S", "2i", 0.4345, 0.4097, 0.2363]], "relaxed_in": "r²SCAN+rVV10", "starting_structure": "a measured one from the Crystallography Open Database"}, "values": {"anisotropy_constant_MJ_per_m3": 0.0065, "anisotropy_energy_meV_per_magnetic_atom": 0.019, "easy_axis": "[1 0.62 0.19]", "hard_axis": "[−0.46 1 0.54]", "direction_is_clear_of_the_known_error": false, "orbital_moments_μB": {"spins along [1 0.62 0.19]": {"Mn": 0.005}, "spins along [0.43 −0.37 1]": {"Mn": 0.005}}}, "ground_state": {"method": "r²SCAN+rVV10", "program": "dft", "energy_above_hull_meV_per_atom": 5, "magnetic_order": "antiferromagnetic"}, "notes_on_the_results": {"notes": ["In the calculated order, spins are opposed in all of the Mn–Mn pairs at 4.19 Å. The real crystal's pattern can be another.", "Spin–orbit coupling is added to the collinear state by second variation. In r²SCAN the spin moments within atomic spheres are Mn ±4.38 μB. Without spin–orbit coupling, and on a rough k-mesh, the gap is about 1.9 eV.", "The easiest direction comes out as [1 0.62 0.19]. Spins along [0.43 −0.37 1] cost 0.0187 meV per magnetic atom more, and along [−0.46 1 0.54], the hardest, 0.0543. The barrier between the first two is K = 0.0065 MJ/m³. K is less than semilocal functionals usually miss by in an insulator, so which direction is easier isn't settled.", "In meV per magnetic atom, the energy along [0.43 −0.37 1] less that along [1 0.62 0.19] is made of +0.0059 from spin–orbit coupling in second variation and +0.0128 from the dipolar fields between the atoms (without a sample's shape). Half the change in each element's spin–orbit energy is Cs +0.0004, Mn +0.0061, As −0.0025, S +0.0018. That splits what two elements cause together equally between them, and would add up to the first part if second order were exact.", "Orbital moments are means over a site's atoms, projected on orthogonalised (Löwdin) atomic orbitals, in second variation, and positive where parallel to the atom's spin.", "The dipolar part is summed over the spin density of the run without spin–orbit coupling. It leaves out each atom's field on itself, taking an atom to be all the points that lie nearest to it. With touching spheres as the atoms, it would be +0.0148 meV per magnetic atom, in place of +0.0128.", "In its projected form, r²SCAN sees the spin density only along the direction that is being tested, so a tilt of the spins away from that direction has no exchange field.", "The finest k-mesh has 48 points, with a smearing of 0.05 eV. The directions are compared by their free energies at that smearing. The PAW data and the cutoff, of 528 eV, are the defaults of the DFT code."]}, "run_times": {"this_property": ["r²SCAN single point (60 atoms, 6 k-points, spin-polarised): 27 s on 16 vCPUs (Intel Xeon).", "NumPy and SciPy, dipolar sum over the spin density: 60 s on 16 vCPUs (Intel Xeon).", "r²SCAN single point with force-theorem magnetic anisotropy, continued from the converged state, 2 runs (60 atoms, 6 k-points, spin-polarised): 2.2 min and 6.3 min (48-point k-mesh for the non-self-consistent bands) on 16 vCPUs (Intel Xeon).", "Together these used 2.6 vCPU-hours."]}}